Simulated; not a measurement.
{"formula": "AgPd2AuF8", "space_group": "P-1", "property": "one free layer's structure and bands, and the energy to peel it off the crystal", "method": {"name": "r²SCAN+rVV10, with HSE06 for the gap that is marked so", "program": "dft", "known_error": "Layers with moments or a Hubbard U are all but untested against measurement, and in our tests of r²SCAN+rVV10 on others its exfoliation energies lay within the wide scatter of measurements for three crystals and 35% under the one measurement for a fourth, the gaps of 11 monolayers were on average a fifth narrower than tunnelling spectra give on a substrate (which itself narrows them), and the ionisation energies of three dichalcogenides were within 0.15 eV of the usual values on a substrate, so that with the narrow gaps their affinities came out 0.4 to 0.6 eV too large, while wide-gap BN's ionisation energy was 1.5 eV too small. Those tests were all without HSE06."}, "notes": ["Energies are for each Å² that the layer has in the crystal.", "The gap is called direct or indirect in the zone of the layer's magnetic cell.", "The layer's values leave out spin–orbit coupling, which can narrow a gap by several tenths of an eV, and move its edges, where they have Au states.", "The free layer keeps the order of spins that it has within the crystal, and no other was tried.", "The shortest contact between the crystal's layers is F–F.", "The layer was relaxed with about 14 Å of vacuum between its images, keeping its symmetry, and wasn't tested for distortions or unstable vibrations.", "The space group and the ground state are the bulk crystal's, as are the sizes of the errors in the later notes, though their warnings about the method hold for the layer too.", "The remaining notes are on the crystal's structure and ground state.", "Without a U, the gap in r²SCAN+rVV10 of a compound with moments on an open d shell can be several times too narrow.", "With spin–orbit coupling a gap in r²SCAN+rVV10 is usually too narrow, so it needn't be nearer the real one than the gap without.", "r²SCAN+rVV10 can choose the wrong magnetic order, or give one to a crystal that really has none."], "caution": "Some of these results are doubtful; see the notes after them.", "values": {"exfoliation_energy_meV_per_Å2": null, "layer_band_gap_eV": null, "layer_spacing_in_the_crystal_Å": 2.98, "shortest_contact_between_layers_Å": 2.71}, "structure": {"free_layer": {"layer_group_in_its_standard_setting": "p-1", "cell": {"a": 8.418, "b": 11.297, "gamma": 91.25}, "columns": ["element", "x", "y", "height_Å", "moment_within_its_sphere_μB"], "atoms": [["Ag", 0.0, 0.0, 0.0, 0.45], ["Ag", 0.5, 0.0, 0.0, -0.45], ["Pd", 0.2472, 0.2491, -0.048, -0.03], ["Pd", 0.7472, 0.2491, -0.048, 0.03], ["Pd", 0.2528, 0.7509, 0.048, 0.03], ["Pd", 0.7528, 0.7509, 0.048, -0.03], ["Au", 0.0, 0.5, 0.0, -0.53], ["Au", 0.5, 0.5, 0.0, 0.53], ["F", 0.0751, 0.1603, -0.933, 0.08], ["F", 0.5751, 0.1603, -0.933, -0.08], ["F", 0.1832, 0.4, -0.871, -0.09], ["F", 0.6832, 0.4, -0.871, 0.09], ["F", 0.0791, 0.6608, -0.853, -0.08], ["F", 0.5792, 0.6608, -0.853, 0.08], ["F", 0.1911, 0.9002, -0.782, 0.09], ["F", 0.6911, 0.9002, -0.782, -0.09], ["F", 0.3089, 0.0998, 0.782, -0.09], ["F", 0.8089, 0.0998, 0.782, 0.09], ["F", 0.4209, 0.3392, 0.853, 0.08], ["F", 0.9208, 0.3392, 0.853, -0.08], ["F", 0.3168, 0.6, 0.871, 0.09], ["F", 0.8168, 0.6, 0.871, -0.09], ["F", 0.4249, 0.8397, 0.933, -0.08], ["F", 0.9249, 0.8397, 0.933, 0.08]], "relaxed_in": "r²SCAN+rVV10"}, "bulk_crystal": {"cell": {"a": 4.093, "b": 4.944, "c": 8.215, "alpha": 87.7, "beta": 86.74, "gamma": 87.42}, "sites": [["Ag", "1a", 0, 0, 0], ["Pd", "2i", 0.4899, 0.5046, 0.2475], ["Au", "1b", 0, 0, 0.5], ["F", "2i", 0.1062, 0.7548, 0.2968], ["F", "2i", 0.1252, 0.7338, 0.8032], ["F", "2i", 0.3895, 0.2615, 0.4411], ["F", "2i", 0.4124, 0.2512, 0.9407]], "relaxed_in": "r²SCAN+rVV10", "starting_structure": "a calculated one from the Alexandria database"}}, "ground_state": {"method": "r²SCAN+rVV10", "program": "dft", "energy_above_hull_meV_per_atom": 106, "magnetic_order": "antiferromagnetic"}, "notes_on_the_results": {"notes": ["Those differ slightly, which adds to the error of any difference between the runs, and can by itself fail a check.", "The state of the free layer is in doubt, since its cell was still changing at our limit on its steps. So the relaxed layer's figures are unreliable, and none is given as a value. Its structure is given as its runs left it.", "The layer changes its shape when it's freed, with atoms moving by up to 0.6 Å.", "Where the edges lie is less sure than the gap, since other valleys may come close.", "In HSE06, by the DFT code, at the same positions and without spin–orbit coupling, the layer's gap is 1.37 eV. The crystal's gap in HSE06 is 1.08 eV.", "In the DFT code's r²SCAN+rVV10, the layer's gap is 0.26 eV with spin–orbit coupling and 0.27 eV without. The run with it may have ended in another magnetic state. The gaps alone don't show whether it has inverted the bands. The run with the coupling was started with the spins along the layer's normal.", "A gap from a run that may have left the layer's own state isn't given as a value.", "The cell given is the layer's magnetic one, with 2 times the area of its chemical cell."]}, "run_times": {"this_property": ["r²SCAN+rVV10 single point, 11 runs (24 atoms, spin-polarised): from 26 s to 45 s (both of those: 156 k-points) on 16 vCPUs (AMD EPYC), summing to 6.3 min.", "r²SCAN+rVV10 relaxation in a fixed cell, 11 runs (24 atoms, 12 k-points, spin-polarised, cell with vacuum): from 32 s (5 steps) to 49 s (8 steps) on 16 vCPUs (AMD EPYC), summing to 7.0 min.", "r²SCAN+rVV10 relaxation in a fixed cell (24 atoms, 12 k-points, spin-polarised, cell with vacuum, 4 steps): 4.0 min on 16 vCPUs (AMD EPYC).", "r²SCAN+rVV10 single point (24 atoms, 12 k-points, spin-polarised, cell with vacuum): 87 s on 16 vCPUs (AMD EPYC).", "r²SCAN+rVV10 single point with band energies, 5 runs (24 atoms, 12 k-points, spin-polarised, cell with vacuum): from 71 s (bands at 22 k-points) to 3.2 min (bands at 60 k-points) on 16 vCPUs (AMD EPYC), summing to 10 min.", "HSE06 single point with band energies (24 atoms, 4 k-points, bands at 2 k-points, spin-polarised, cell with vacuum): 48 s on 32 vCPUs (AMD EPYC).", "HSE06 single point with band energies (24 atoms, 20 k-points, bands at 4 k-points, spin-polarised): 58 s on 16 vCPUs (AMD EPYC).", "r²SCAN+rVV10+SOC single point with band energies, 3 runs (24 atoms, 12 k-points, cell with vacuum): from 1.9 min (with a search for the band edges over many further k-points) to 2.3 min (bands at 13 k-points) on 16 vCPUs (AMD EPYC), summing to 6.2 min.", "r²SCAN+rVV10+SOC single point with band energies (24 atoms, 12 k-points, bands at 13 k-points, cell with vacuum): 18 min on 32 vCPUs (AMD EPYC).", "Together these used 19 vCPU-hours."]}}